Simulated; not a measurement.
{"formula": "LiBiF4", "space_group": "I4_1/a", "property": "band gap under pressure", "method": {"name": "r²SCAN, from cells of slightly less and more volume with the shape and atoms relaxed, at 0 K", "program": "dft", "known_error": "In our tests of r²SCAN on nine mostly stiff crystals without moments, the gap's dE/d ln V was on average 1.0 eV from the measured one and its dE/dP 7 meV per GPa, though a soft crystal's error per GPa can be many times that."}, "notes": ["The slopes leave out spin–orbit coupling, which can change them.", "The remaining notes are on the crystal's structure and ground state.", "Without spin–orbit coupling, the gap in r²SCAN of a compound of Pb, Bi or Po can be far wider than the real one, as it is in PbTe and Bi₂Te₃.", "With spin–orbit coupling a gap in r²SCAN is usually too narrow, so it needn't be nearer the real one than the gap without."], "caution": "Some of these results are doubtful; see the notes after them.", "structure": {"origin_choice": 2, "cell": {"a": 5.264, "c": 11.239}, "sites": [["Li", "4a", 0, 0.25, 0.125], ["Bi", "4b", 0, 0.25, 0.625], ["F", "16f", 0.158, 0.0243, 0.795]], "relaxed_in": "r²SCAN", "starting_structure": "a measured one from the Crystallography Open Database"}, "values": {"gap_slope_with_pressure_meV_per_GPa": 15.0, "gap_slope_with_log_volume_eV": -1.16, "least_direct_gap_slope_with_log_volume_eV": -0.83, "hydrostatic_bulk_modulus_GPa": 77.3}, "ground_state": {"method": "r²SCAN", "program": "dft", "energy_above_hull_meV_per_atom": 0, "band_gap_eV": 5.4, "band_gap_with_spin_orbit_eV": 4.55, "magnetic_order": "none"}, "notes_on_the_results": {"notes": ["With 2% less and more volume (steps of 0.02 in ln V), and the shape and atoms relaxed, the pressure changes by +1.62 and −1.47 GPa, which is a bulk modulus of 77.3 GPa. Each 1% of volume changes a by 0.41% and c by 0.17%.", "The r²SCAN gap changes by +23 meV when squeezed and by −23 meV when stretched, so dE/d ln V is −1.16 eV and dE/dP is 15.0 meV per GPa.", "The least direct gap changes by +16 meV when squeezed and by −17 meV when stretched, so its dE/d ln V is −0.83 eV and its dE/dP is 10.8 meV per GPa.", "A slope of under 1 eV in the volume is within the method's error, so even its sign is unsure.", "The remaining notes are on the crystal's structure and ground state.", "Learned potentials relaxed some other structures of this formula and put them higher, and DFT didn't calculate them, so one may still be lower."]}, "run_times": {"this_property": ["r²SCAN relaxation in a fixed cell, 5 runs (12 atoms, 245 k-points): from 6 s (2 steps) to 10 s (3 steps) on 16 vCPUs, summing to 41 s.", "r²SCAN single point with band energies, 3 runs (12 atoms, 75 k-points, bands at 27 k-points): 7 to 8 s each on 4 vCPUs (AMD EPYC), summing to 22 s.", "Together these used 12 vCPU-minutes."]}}